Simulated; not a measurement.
{"formula": "Rb2PdH4", "space_group": "P4_2/mnm", "property": "lattice thermal conductivity", "of": {"temperature_K": 600}, "method": {"name": "the phonons' Boltzmann equation with three-phonon, four-phonon and isotope scattering, and wave-like tunnelling between branches, on forces from r²SCAN", "program": "The DFT code, phono3py 4.13 and FourPhonon 1.3, with our own scripts for the force constants", "known_error": "In our tests near 300 K, some in PBEsol, crystals that were too anharmonic for this method or had imaginary modes came out at 0.3 to 4 times the measured value."}, "notes": ["Wavevectors q are in the reciprocal axes of the conventional cell.", "The remaining notes are on the crystal's structure and ground state.", "The gap in r²SCAN is typically 20 to 30% too narrow, by our tests."], "caution": "Some of these results are doubtful; see the notes after them.", "structure": {"cell": {"a": 5.867, "c": 8.57}, "sites": [["Rb", "4d", 0, 0.5, 0.25], ["Pd", "2a", 0, 0, 0], ["H", "4e", 0, 0, 0.1921], ["H", "4f", 0.1987, 0.1987, 0]], "relaxed_in": "r²SCAN", "starting_structure": "a measured one, of the deuterated compound, from the Crystallography Open Database"}, "values": {"conductivity_W_per_m_K": null}, "ground_state": {"method": "r²SCAN", "program": "dft", "energy_above_hull_meV_per_atom": 0, "magnetic_order": "none"}, "notes_on_the_results": {"notes": ["The conductivity isn't settled, since in displacements as large as thermal motion's at 600 K the cubic forces are 31.8% of the harmonic ones, and we trust force constants of the lattice at rest only up to 30%. The fitted force constants give no imaginary phonon.", "The calculation gives its phonons a mean width of 31.0% of their frequencies, counting none as over 100%, which is too wide for the method, whose limit is 8%. That width may be the method's error, since the crystal has stiff bonds, with phonons up to 1873 cm⁻¹, and where such bonds swing, as in a molecular ion, this method can overstate four-phonon scattering. Without four-phonon scattering, whose calculated rates are unsure once they are so high, the mean width would be 6.0%. The solution itself came to 1.37 W/(m K), as a mean over directions. That and the figures below may be far off, and count as no values. In our tests, crystals that were too anharmonic mostly came out at 0.4 to 0.9 times their measured conductivities, but CuI at 4 times. The force constants were fitted to the forces in 72 randomly displaced supercells, with Born charges found by perturbation theory with r²SCAN.", "By direction, the solution came to 1.20 W/(m K) in the plane of a and b, and 1.71 along c.", "The heat capacity is 1.56 MJ/(m³ K). In displacements as large as classical thermal motion's, the cubic forces are 32% of the harmonic ones. The strongest bonds set that figure, which says little of a loosely held atom. Over all the modes, most of which carry little heat, the phonons' widths are on average 31.0% of their frequencies, and would be 6.0% without four-phonon scattering. Four-phonon collisions make 32% of the scattering of those that carry the heat.", "Half of the heat is carried by phonons below 37 cm⁻¹, and nine tenths below 72, in a spectrum that reaches 1873 and whose widest gap runs from 817 to 1492. Half is carried by free paths of over 5.8 nm, in modes that hold 2.2% of the heat capacity. Half is carried by phonons that are faster than 1.4 km/s, and half by those that live longer than 3.4 ps. These medians follow whichever modes still carry the heat, so more scattering can raise them.", "By frequency, in steps of 10 cm⁻¹ from zero, the shares of the heat are 9, 16, 16, 16, 16, 7, 8, 8 and 1%, with 4% above 90. By branch, counted from the lowest at each wavevector, the first 6 carry 18, 24, 21, 6, 6 and 3%, and the other 36 together 22%.", "These are the 8 modes with the largest shares of the heat on this mesh of 567 wavevectors, each with its number of equivalent wavevectors, its frequency, speed and lifetime, and their joint share: branch 2 at q = (1/9, 0, 0), ×4, 10 cm⁻¹, 1.6 km/s, 89 ps, 7.1%; branch 1 at q = (1/9, 0, 1/7), ×8, 12 cm⁻¹, 1.4 km/s, 23 ps, 2.5%; branch 3 at q = (1/9, 0, 0), ×4, 18 cm⁻¹, 2.7 km/s, 9.8 ps, 2.4%; branch 3 at q = (0, 0, 1/7), ×2, 14 cm⁻¹, 2.6 km/s, 26 ps, 2.3%; branch 2 at q = (1/9, 0, 1/7), ×8, 12 cm⁻¹, 1.4 km/s, 18 ps, 2.0%; branch 3 at q = (1/9, 1/9, 0), ×4, 25 cm⁻¹, 2.8 km/s, 9.2 ps, 1.9%; branch 3 at q = (1/9, 1/9, 1/7), ×8, 28 cm⁻¹, 2.6 km/s, 5.7 ps, 1.9%; branch 3 at q = (2/9, 1/9, 1/7), ×16, 41 cm⁻¹, 2.5 km/s, 3.5 ps, 1.8%. The modes nearest Γ also stand for the longer waves that the mesh misses, so their shares, and those of the lowest frequencies, depend on the mesh. The four-phonon rates are sampled at random, so the lifetime and share of a mode that is scattered mostly that way can be far off.", "It would be 35% higher without four-phonon scattering, the same with one isotope of each element, and 1% lower by relaxation times, which treat every collision as resisting the flow. Tunnelling between modes gives 57% of it, or 0.78 W/(m K), which is left out of the shares of the heat above. Our own correction for the longest sound waves, which phono3py's mesh samples poorly, gives 4% of the conductivity. In grains of 100 nm, whose walls scatter every phonon, it is 1.29 W/(m K), or 94% as much. That includes 0.78 W/(m K) of tunnelling, which was calculated again with the walls' scattering added to the modes' widths. Of the heat in those grains, tunnelling aside, half is carried below 39 cm⁻¹ and nine tenths below 76, and the lowest three branches carry 59%. With tunnelling, the conductivity within such a grain is 1.11 W/(m K) along a, 1.11 along b and 1.65 along c. Tunnelling isn't calculated again for the mean values without four-phonon scattering and with one isotope of each element, but is held at 0.78 W/(m K).", "By the fitted force constants, the lowest optical mode at Γ is 46 cm⁻¹, moving the atoms mostly perpendicular to c, with 99% of its kinetic energy on Rb; and the lowest mode of the waves that double the cell, at Z, is 25 cm⁻¹, moving the atoms mostly perpendicular to c, with 69% of its kinetic energy on Rb and 30% on Pd. Under 40 cm⁻¹ the fit can be off by tens of cm⁻¹, and can hide a weak instability. A mode can be low because its atoms are heavy, so these shares needn't show which atom is held most loosely.", "At 600 K its phonons are strongly damped. Heat then also shifts their frequencies, which is left out, and can change the value by a third or more. The widths and the four-phonon share may be too high, and the conductivity too low, since the crystal has stiff bonds, with phonons up to 1873 cm⁻¹, and where such bonds swing, as in a molecular ion, this method can overstate four-phonon scattering. Hydrogen's zero-point motion is large, and its effect on the force constants is left out. In our test, r²SCAN gave LiH 1.5 times its measured conductivity, and NaH 3 times a pressed pellet's.", "A separate calculation of its harmonic spectrum, by frozen waves, found no imaginary mode at its own wavevectors."]}, "run_times": {"this_property": ["Drawing of randomly displaced supercells: 1 s on 4 vCPUs (Intel Xeon).", "r²SCAN single point, 74 runs: from 7 s (56 atoms, 4 k-points) to 17 s (70 atoms, 12 k-points) on 16 vCPUs (AMD EPYC), summing to 14 min.", "r²SCAN single point, 2 runs (42 atoms, 6 k-points): 17 s each on 4 vCPUs (AMD EPYC).", "r²SCAN DFPT permittivity and Born charges with their ground state (14 atoms, 36 k-points, further k-points of its own for the field's response): 10 s on 16 vCPUs (AMD EPYC).", "phono3py and FourPhonon, phonon Boltzmann transport with three-phonon scattering and randomly sampled four-phonon processes, after a fit of force constants to given forces (14 atoms, 567 three-phonon q-points): 2.4 min on 16 vCPUs (AMD EPYC).", "Together these used 4.4 vCPU-hours."]}}